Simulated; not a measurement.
{"formula": "Zn2MnO3", "space_group": "Cc", "property": "magnetic ordering temperature, exchange couplings and magnons", "method": {"name": "r²SCAN linear response, with a classical Monte Carlo", "program": "The DFT code and UppASD 6.0.2", "known_error": "On insulators it came within a fifth of the measured ordering temperature for 10 of 16 in our first test, but within a quarter for only 3 of 11 in a second, where it gave 0.5 to 5 times the measured one."}, "notes": ["These values belong to the calculated collinear order, which may well not be the real one, and another order would have others.", "The spins are turned slightly, with all the electrons free to relax, and the energy is mapped on E = −Σ J e·e over pairs of unit vectors, so a positive J favours parallel spins.", "The magnons are from linear spin-wave theory without anisotropy.", "The response is on a k-mesh of 192 points, with 132 empty bands and a smearing of 0.05 eV.", "The response leaves out the U with which the crystal was relaxed.", "The Curie–Weiss temperature is much rougher than an ordering temperature, and can have the wrong sign where couplings compete.", "A coupling's neighbours are the number of such pairs that an atom of its first site has, on average.", "With the same couplings, quantum spins S would have mean-field and Curie–Weiss temperatures (S + 1)/S times as large as these classical ones.", "For Cr, Mn, Fe and Ni, r²SCAN's couplings are about 1.1 to 1.7 times too strong (judging by Alaei et al., arXiv:2504.15764). Classical spins order too low, which partly hides that in the temperature.", "The remaining notes are on the crystal's structure and ground state.", "In our tests on oxides of divalent Mn or Ni, the gap in r²SCAN with a U was mostly too narrow, by up to 1.8 eV.", "r²SCAN+U can choose the wrong magnetic order, or give one to a crystal that really has none."], "caution": "Some of these results are doubtful; see the notes after them.", "structure": {"cell": {"a": 5.656, "b": 9.817, "c": 5.626, "beta": 109.21}, "sites": [["Zn", "4a", 0.0001, 0.0839, -0.0004], ["Zn", "4a", 0, 0.247, 0.5], ["Mn", "4a", 0.0005, 0.4172, 0.9979], ["O", "4a", 0.115, 0.0819, 0.371], ["O", "4a", 0.13, 0.2447, 0.8721], ["O", "4a", 0.1317, 0.4099, 0.3817]], "relaxed_in": "r²SCAN+U (U = 1.7 eV on Mn)", "starting_structure": "a calculated one from the Alexandria database"}, "values": {"neel_temperature_K": null, "mean_field_temperature_K": 325, "curie_weiss_temperature_K": -300, "model_keeps_the_order": true, "magnon_bandwidth_meV": 35, "fastest_magnon_speed_km_per_s": 14, "slowest_magnon_speed_km_per_s": 1.3, "mean_spins_with_what_they_induce_μB": {"Mn": 4.92}, "chief_couplings": [{"pair": "Mn–Mn", "distance_Å": 3.25, "neighbours": 2, "spins": "opposed", "J_meV": -40.5}, {"pair": "Mn–Mn", "distance_Å": 4.63, "neighbours": 2, "spins": "opposed", "J_meV": -0.7}, {"pair": "Mn–Mn", "distance_Å": 5.66, "neighbours": 10, "spins": "40% opposed", "J_meV": 0.4}]}, "ground_state": {"method": "r²SCAN+U", "program": "dft", "energy_above_hull_meV_per_atom": 19, "magnetic_order": "antiferromagnetic"}, "notes_on_the_results": {"notes": ["In this calculation it is an insulator, with a gap of 0.47 eV. That is judged on a k-mesh, between whose points so narrow a gap may close.", "All of one atom's couplings add up to: Mn +84.0 meV. In such a sum each counts as positive where it favours this order. The model fades them out between 7 and 14 Å, and each sum is of the faded ones, though the chief couplings are given whole. In the model, parallel spins lie 81 meV per spin above this order, with the structure held.", "In the model this order is stable against every small turn, so no spiral, canting or other order lies lower.", "In a classical Monte Carlo (UppASD) it orders at 73 K, against 325 K in mean field. Its couplings of over a twentieth of the strongest join the spins only into chains. The Monte Carlo's figure then rests on what little holds the order together, and on the shape of the sample that was simulated, so it isn't given as a value. Whether and where the real crystal orders would also depend on quantum fluctuations and on the anisotropy, which is left out."]}, "run_times": {"this_property": ["r²SCAN single point (12 atoms, 5×5×5 k-mesh, spin-polarised, light settings): 12 s on 16 vCPUs (AMD EPYC).", "r²SCAN single point with exchange couplings (12 atoms, 192 k-points, spin-polarised): 5.8 min on 16 vCPUs (AMD EPYC).", "UppASD, classical Heisenberg Monte Carlo temperature scan with the model's ground state and spin waves (2 spins and 146 couplings per cell, supercells of some thousands of spins): 28 s on 16 vCPUs (AMD EPYC).", "Together these used 1.7 vCPU-hours."]}}